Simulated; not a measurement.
{"formula": "BaAgFeF7", "space_group": "Cc", "property": "relaxed structure and formation energy", "method": {"name": "r²SCAN+U (U = 2.5 eV on Fe)", "program": "dft", "known_error": "On oxides and halides with a U in our tests, it missed measured formation enthalpies by 0.03 eV per atom and volumes by 1% on average. Its competing phases and elements may have used any of our builds. Put on one zero, their energies agreed within 0.13 meV per atom in nine of ten, but about one magnetic run in fifty ended in another state."}, "notes": ["The hull is built from a list of measured and predicted phases of these elements, in the same method. Most of those were relaxed by a learned potential and then loosely by DFT, which in a few left the potential's cell as it was.", "The energies of the metals with a U, and of O₂, F₂ and Cl₂, each have a shift that is fitted to measured formation enthalpies.", "In our tests on fluorides of Cr and Co, the method favoured the metal's higher valence by about 0.2 eV per metal atom, which bears on the energy above the hull.", "A label such as F1 counts that element's sites, in the structure's order.", "The formation energy is relative to fcc Ag, bcc Ba, Fe's fitted energy and F₂'s fitted energy.", "Our list of phases has no other structure of this formula, so none was compared.", "Its gap is called direct or indirect in the zone of the magnetic cell, which is twice as large as the crystal's primitive cell and folds its bands.", "r²SCAN+U can choose the wrong magnetic order, or give one to a crystal that really has none."], "caution": "Some of these results are doubtful; see the notes after them.", "structure": {"cell": {"a": 10.992, "b": 10.439, "c": 5.731, "beta": 118.89}, "sites": [["Ag", "4a", 0, 0.088, 0], ["Ba", "4a", 0.1843, 0.3223, 0.6412], ["Fe", "4a", 0.3755, 0.1122, 0.2652], ["F", "4a", 0.0559, 0.4578, 0.9044], ["F", "4a", 0.0804, 0.0882, 0.4799], ["F", "4a", 0.188, 0.188, 0.0879], ["F", "4a", 0.316, 0.0087, 0.9438], ["F", "4a", 0.3187, 0.4859, 0.4728], ["F", "4a", 0.4248, 0.2284, 0.5658], ["F", "4a", 0.4237, 0.2432, 0.0918]], "relaxed_in": "r²SCAN+U (U = 2.5 eV on Fe)", "before_relaxation": {"source": "a calculated one from the Open Quantum Materials Database", "space_group": "Cc", "cell": {"a": 10.596, "b": 10.037, "c": 5.504, "beta": 118.61}, "sites": [["Ag", "4a", 0, 0.1037, 0], ["Ba", "4a", 0.1893, 0.3147, 0.648], ["Fe", "4a", 0.376, 0.1068, 0.2917], ["F", "4a", 0.0593, 0.4585, 0.8998], ["F", "4a", 0.0713, 0.0933, 0.4388], ["F", "4a", 0.1942, 0.2082, 0.1331], ["F", "4a", 0.2982, 0.0406, 0.9033], ["F", "4a", 0.3065, 0.4699, 0.4305], ["F", "4a", 0.4219, 0.1889, 0.6353], ["F", "4a", 0.4305, 0.2593, 0.1359]]}}, "values": {"formation_energy_eV_per_atom": -2.73, "energy_above_hull_meV_per_atom": 24, "band_gap_eV": 1.38, "gap_is_direct": true, "least_direct_gap_eV": 1.38, "density_g_per_cm3": 5.01, "volume_Å3_per_atom": 14.39, "magnetic_order": "antiferromagnetic", "kind_of_order_is_decided_in_this_method": true, "net_moment_μB_per_formula_unit": 0.0, "dimensions_of_bonding": 3, "is_polar": true, "nearest_neighbours_Å": {"Fe–F": 1.89, "Ag–F": 2.07, "Ba–F": 2.66}, "neighbours": {"Ag": "7 F at 2.07 to 2.90 Å [1 more F at 3.32 Å]", "Ba": "11 F at 2.66 to 3.48 Å [1 more F at 3.66 Å]", "Fe": "6 F at 1.89 to 1.97 Å [FeF₆ octahedron, angles 86 to 95°]", "F1": "1 Fe at 1.89 Å and 2 Ba at 2.69 and 2.89 Å", "F2": "2 Ag at 2.07 and 2.45 Å and 1 Ba at 2.67 Å", "F3": "1 Fe at 1.97 Å, 1 Ag at 2.15 Å (Fe–F–Ag 125°) and 2 Ba at 2.90 and 3.48 Å", "F4": "2 Fe at 1.93 and 1.96 Å (145° apart)", "F5": "2 Ag at 2.07 and 2.90 Å and 2 Ba at 2.66 and 2.72 Å", "F6": "1 Fe at 1.96 Å, 1 Ag at 2.19 Å (Fe–F–Ag 111°) and 2 Ba at 3.04 and 3.19 Å", "F7": "1 Fe at 1.91 Å, 1 Ag at 2.72 Å and 2 Ba at 2.78 and 2.82 Å"}, "shortest_distances_of_other_pairs_Å": {"Ag–Ag": 3.4, "Ag–Fe": 3.42, "Fe–Fe": 3.7, "Ba–Fe": 3.84}, "lowest_mixture_of_other_formulas": [{"formula": "BaFeF5", "space_group": "P2_1/c", "share_of_atoms": 0.7, "formation_energy_eV_per_atom": -3.359, "structure_is_from": "the Materials Project"}, {"formula": "AgF2", "space_group": "Pbca", "share_of_atoms": 0.3, "formation_energy_eV_per_atom": -1.342, "structure_is_from": "the Materials Project"}], "energy_above_that_mixture_meV_per_atom": 24}, "notes_on_the_results": {"notes": ["DFT reaches this structure both by itself and after a learned potential has taken the relaxation's first steps. No distortion of lower symmetry was looked for, except any that an order of spins or orbitals brings, so the crystal may be unstable against one.", "The crystal's relaxation moved far from the starting structure.", "Through its 7 F, Ag shares a face with 1 Ba, edges with 2 Ag, 4 Ba and 1 Fe, and corners with 1 Ba and 1 Fe. Through its 11 F, Ba shares a face with 1 Ag, edges with 4 Ag, 4 Ba and 3 Fe, and corners with 1 Ag, 2 Ba and 2 Fe. Through its 6 F, Fe shares edges with 1 Ag and 3 Ba, and corners with 1 Ag, 2 Ba and 2 Fe (Fe–F–Fe 145°).", "Occupations of the d shells' natural orbitals, out of 1 for each spin, with U = 2.5 eV on Fe: Fe, majority 0.99 × 5 and minority 0.21, 0.20, 0.08 × 3.", "The crystal has moments on Ag, which has no U, and in our tests on such compounds the gap in r²SCAN+U was typically a third of HSE06's."]}, "run_times": {"relaxation_and_ground_state": ["The learned potential PET-OMat, first guess at the structure, which DFT may not use (20 atoms): 53 s on 4 vCPUs (Intel Xeon).", "r²SCAN+U single point, 8 runs (20 atoms): from 20 s (36 k-points, light settings) to 43 s (36 k-points, spin-polarised) on 4 vCPUs (AMD EPYC), summing to 3.9 min.", "r²SCAN+U single point, 20 runs (spin-polarised): from 11 s (20 atoms, 48 k-points, light settings) to 63 s (40 atoms, 72 k-points) on 16 vCPUs (AMD EPYC), summing to 9.4 min.", "r²SCAN+U relaxation, 3 runs (spin-polarised): from 28 s (20 atoms, 32 k-points, 7 steps) to 48 s (40 atoms, 20 k-points, 7 steps) on 16 vCPUs (AMD EPYC), summing to 1.8 min.", "r²SCAN+U single point (40 atoms, 24 k-points, spin-polarised, light settings): 32 s on 16 vCPUs (AMD EPYC).", "r²SCAN+U single point with band energies, 2 runs (40 atoms, 72 k-points, spin-polarised): 96 s (bands at 38 k-points) and 3.0 min (bands at 64 k-points) on 16 vCPUs (AMD EPYC).", "Together these used 4.6 vCPU-hours."]}}